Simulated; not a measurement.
{"formula": "Ba3Fe2MoO9", "space_group": "P-3m1", "property": "refractive index and optical absorption", "method": {"name": "r²SCAN+U by independent particles, moved to HSE06's gap, without excitons, local fields, phonons or spin–orbit coupling", "program": "dft", "known_error": "We have no test on magnets, and in our tests on 54 other crystals with direct gaps over 1.2 eV, it missed the refractive index measured below the gap by 3% on average."}, "notes": ["In a magnet one shift for all transitions is crude, and those within an ion's own shell, which colour many such crystals, are missing.", "The onsets share the error of HSE06's gap. In our tests on 44 magnetic insulators of 3d metals, HSE06 missed the measured gap, mostly an edge of absorption, by 0.7 eV on average, and was usually too wide.", "The remaining notes are on the crystal's structure and ground state.", "In our tests on oxides, the gap in r²SCAN with a U missed measured ones by 0.5 eV on average, and was about as often too wide as too narrow.", "r²SCAN+U can choose the wrong magnetic order, or give one to a crystal that really has none."], "structure": {"cell": {"a": 5.706, "c": 7.012}, "sites": [["Ba", "1a", 0, 0, 0], ["Ba", "2d", "1/3", "2/3", 0.3296], ["Fe", "2d", "1/3", "2/3", 0.8525], ["Mo", "1b", 0, 0, 0.5], ["O", "3e", 0.5, 0, 0], ["O", "6i", 0.1598, 0.8402, 0.658]], "relaxed_in": "r²SCAN+U (U = 2.5 eV on Fe and 2.7 eV on Mo)", "starting_structure": "a calculated one from the Alexandria database"}, "values": {"refractive_index_at_long_wavelengths": 2.3, "electronic_permittivity": 5.28, "refractive_index_at_589_nm": 2.41, "refractive_index_at_589_nm_by_polarisation": {"across c": 2.42, "along c": 2.39}, "birefringence_at_long_wavelengths": 0.023, "birefringence_at_589_nm": 0.028, "abbe_number": 14, "onset_of_direct_absorption_at_1_per_μm_eV": 3.43, "onset_above_band_gap_eV": 0.17, "onset_of_direct_absorption_at_10_per_μm_eV": 3.65, "direct_absorption_at_589_nm_per_μm": 0, "efficiency_of_an_ideal_solar_cell_0.5_μm_thick_by_direct_absorption_percent": 1.5}, "ground_state": {"method": "r²SCAN+U", "program": "dft", "energy_above_hull_meV_per_atom": 0, "magnetic_order": "antiferromagnetic"}, "notes_on_the_results": {"notes": ["Every transition is moved up by 0.87 eV, which makes the least direct gap 3.38 eV, as in HSE06. The band gap in HSE06 is 3.27 eV, and without phonons nothing is absorbed between the two.", "The transition across r²SCAN+U's least direct gap, at A, is weak: its Kane energy 2|p|²/m is 0.16 eV, as a mean over polarisations (0.24 across c and 0.00 along c). That is summed over the 2 transitions within about 0.03 eV of the lowest. The first transition at that point whose mean Kane energy is 1 eV or more lies 1.38 eV higher.", "The polarisations' onsets lie close together: their spread, from where one reaches 1 per μm to where all do, is 0.07 eV.", "Up to 10 eV, the mean ε₂, smoothed, has a peak of 13 at 5.0 eV."]}, "run_times": {"this_property": ["HSE06 single point with band energies (15 atoms, 36 k-points, bands at 4 k-points, spin-polarised): 63 s on 16 vCPUs (AMD EPYC).", "r²SCAN+U single point with independent-particle optics, 2 runs (15 atoms, 243 k-points, spin-polarised): 35 s (1 k-point for the optics, 54 empty bands) and 11 min (74 empty bands) on 16 vCPUs (AMD EPYC).", "Together these used 3.4 vCPU-hours."]}}